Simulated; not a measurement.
{"formula": "MgCu4", "space_group": "I4/m", "property": "relaxed structure and formation energy", "method": {"name": "r²SCAN", "program": "dft", "known_error": "On alloys and other crystals with few anions or none in our tests, it missed measured formation enthalpies by 0.05 eV per atom and volumes by 1.5% on average. Its competing phases and elements may have used any of our builds. Put on one zero, their energies agreed within 0.13 meV per atom in nine of ten, but about one magnetic run in fifty ended in another state."}, "notes": ["A learned potential took the relaxation's first steps, and DFT finished it. No distortion of lower symmetry was looked for, except any that an order of spins or orbitals brings, so the crystal may be unstable against one.", "The hull is built from a list of measured and predicted phases of these elements, in the same method. Most of those were relaxed by a learned potential and then loosely by DFT, which in a few left the potential's cell as it was.", "In our tests the cohesive energies of 22 transition metals missed by 0.4 eV per atom on average, and a compound carries its elements' errors in proportion.", "The states at the Fermi level are averaged over about 0.1 eV.", "The formation energy is relative to hcp Mg and fcc Cu.", "Our list of phases has no other structure of this formula, so none was compared."], "values": {"formation_energy_eV_per_atom": -0.023, "energy_above_hull_meV_per_atom": 53, "cohesive_energy_eV_per_atom": 3.48, "band_gap_eV": 0.0, "states_at_fermi_level_per_eV_per_atom": 0.29, "unenhanced_sommerfeld_coefficient_mJ_per_K2_per_mol_of_atoms": 0.68, "density_g_per_cm3": 7.33, "volume_Å3_per_atom": 12.62, "magnetic_order": "none", "dimensions_of_bonding": 3, "is_polar": false, "nearest_neighbours_Å": {"Cu–Cu": 2.5, "Mg–Cu": 2.63}, "neighbours": {"Mg": "12 Cu at 2.63 Å [cuboctahedron]", "Cu": "9 Cu at 2.50 to 2.69 Å and 3 Mg at 2.63 Å [cuboctahedron]"}, "shortest_distances_of_other_pairs_Å": {"Mg–Mg": 3.72}, "lowest_mixture_of_other_formulas": [{"formula": "MgCu2", "space_group": "Fd-3m", "share_of_atoms": 0.6, "formation_energy_eV_per_atom": -0.126, "structure_is_from": "the Materials Project"}, {"formula": "Cu", "share_of_atoms": 0.4}], "energy_above_that_mixture_meV_per_atom": 53}, "structure": {"cell": {"a": 5.821, "c": 3.724}, "sites": [["Mg", "2a", 0, 0, 0], ["Cu", "8h", 0.1938, 0.4072, 0]], "relaxed_in": "r²SCAN", "before_relaxation": {"source": "a calculated one from the Alexandria database", "space_group": "I4/m", "cell": {"a": 5.897, "c": 3.767}, "sites": [["Mg", "2a", 0, 0, 0], ["Cu", "8h", 0.1943, 0.4068, 0]]}}, "notes_on_the_results": {"notes": ["The relaxed crystal is itself among the listed phases, one from Alexandria.", "No lower state came from starting with parallel spins."]}, "run_times": {"relaxation_and_ground_state": ["The learned potential PET-MAD, first guess at the structure, which DFT may not use (5 atoms): 8 s on 4 vCPUs (AMD EPYC).", "r²SCAN single point, 5 runs (5 atoms): from 6 s (160 k-points, spin-polarised) to 13 s (1,296 k-points) on 4 vCPUs (AMD EPYC), summing to 43 s.", "r²SCAN relaxation (5 atoms, 640 k-points, 5 steps): 14 s on 4 vCPUs (AMD EPYC).", "r²SCAN relaxation (5 atoms, 1,296 k-points, 5 steps): 9 s on 16 vCPUs (AMD EPYC).", "r²SCAN single point with band energies (5 atoms, 768 k-points, bands at 414 k-points): 16 s on 4 vCPUs (AMD EPYC).", "Together these used 7.8 vCPU-minutes."]}}